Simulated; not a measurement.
{"subject": "A step of wet etching: the Si–O bond of Si(OSiH₃)(OH)₂–OSiH₃, attacked in water by water, helped by NH₄⁺, with 3 further water molecules", "context": "The cluster is a free molecule that stands for one site of SiO₂, with no lattice to hold it. The etchant is met in ammonium salts. Clusters and etchants are crossed systematically, so this needn't be a workable etch, and one step's rate isn't a film's etch rate.", "cluster_smiles": "O[Si:1](O)(O[SiH3])[O:2][SiH3]", "etchant_smiles": "[OH2:3].[NH4+]", "numbered_atoms": "1 is the centre, 2 leaves it, and 3 or an atom like it attacks. Protons on N, O, S and halogens are free to move, so the names are of the starting forms.", "total_charge": 1, "method": {"search": "A learned potential (OrbMol-v2), with a correction for the solvent that we fitted to DFT, searched at random for the complexes, intermediates and saddles, with protons passing directly or by way of the other molecules. It kept only paths on which the named etchant breaks the named bond, though a water may bind the centre too, and which leave the cluster's other bonds whole. So an attack by another of the molecules, on another bond or on a capping group may be faster. Most of that search ran on a quicker network that we taught to copy the potential, which then refined the lowest. All structures are closed shells, so no path by way of radicals, or of the solid's own electrons and holes, was searched.", "structures_and_vibrations": "B3LYP-D4 in PySCF, in a C-PCM continuum of water with SMD's radii (but at least 2 Å for metals), then converged the lowest candidates, followed each saddle downhill to both its ends by relaxations in short steps, and gave the vibrations, by differences of its forces. Its basis is def2-SVP on H to F, and def2-TZVP on heavier atoms without the main groups' f functions, with diffuse functions on N, chalcogens and halogens. Every structure, vibration and energy here is from DFT or beyond. ", "energies": "Final energies are single points by PySCF, in the def2-TZVPD basis with density fitting, in SMD's continuum of water at 25 °C, with SMD18's radii for Br and I and at least 2 Å for each metal. Elements past Kr have def2's scalar-relativistic core potentials, and there is no other relativity, no spin–orbit coupling and no counterpoise correction. The second continuum is C-PCM, with 1.2 times the van der Waals radii (1.32 Å for H, and at least 2.4 Å for metals) and no surface tensions. The values in a vacuum are on the same structures. There most ions with two or more negative charges don't bind their last electrons, which only the basis holds in. CCSD(T) is a composite estimate of its basis limit in a vacuum, with ωB97M-V's solvation energy added: Hartree–Fock in quadruple zeta, MP2's correlation extrapolated from triple and quadruple zeta (both by PySCF), and Psi4's DLPNO-CCSD(T) less its local MP2 in triple zeta, with its normal cut-offs, but for a tight one on pairs and looser ones on triples. The bases are jun-cc-pV(n+d)Z for H, B to F and Al to Cl, cc-pwCVnZ for the d block, and aug-cc-pwCVnZ less its highest diffuse shell for the heavier p block, with core potentials from Cu on. The d block's outer cores and the heavier p block's d shells are correlated, and other cores are frozen. On 14 small reactions of ours, the local approximation was 0.014 eV (0.6% of their mean size) from canonical CCSD(T) on average, and at most 0.04 eV (3%), and bound every complex a little too weakly.", "charges_and_bond_orders": "Charges, Wiberg's bond orders (both in intrinsic atomic orbitals) and frontier levels are ωB97M-V's in SMD. Atoms are numbered by their lines in that point's own structure, and angles are in degrees.", "free_energies": "A free energy adds to each method's energy the zero-point and thermal terms of a rigid rotor and harmonic oscillator, with Grimme's free-rotor entropy for soft modes, at 1 mol/L. Each state is the lowest arrangement that was found for it, with no symmetry number or entropy of conformers, so values are for one bond. Changes of conformer and of hydrogen bonds, the moves of protons away from an intermediate's centre or within the reactants' and products' complexes, and a metal's uptake of water are all taken to be fast.", "barriers_and_rates": "The barrier is the largest rise in free energy along the path, from the separate reactants, their complex, or any intermediate that is reached before that rise's top. B3LYP-D4, with estimated thermal terms, judges which minima off the path are so reached. But where such a minimum seemed deep enough to raise the barrier, and its way in lay within about 30 kJ/mol of that top, ωB97M-V at 25 °C settles it for all methods. Every method's barrier is along the path that is lowest by ωB97M-V, which needn't be its own lowest. Rates are Eyring's, with no tunnelling or recrossing. The continuum is that of pure water at 25 °C at every temperature, which is a rough stand-in for a hot or concentrated bath, and its own entropy is counted in the energy. Bringing molecules together costs a gas's entropy here, so a barrier from the separate reactants probably grows too fast with temperature, by roughly 15 kJ/mol in 100 K, and these rates give no reliable activation energy."}, "known_errors": "These calculations missed their check against measurements, in every method. On 31 measured rates of molecules in water, ωB97M-V's barriers are 13 kJ/mol (17%) off on average, which is over a hundredfold in rate. It orders 49 of 53 clearly different pairs of molecules' rates rightly, but its differences are about as far off as the measured ones are large. Against 19 etch rates of Si, Ge and their compounds, each taken as one site's barrier, it's 27 kJ/mol (30%) off, and orders only 16 of 21 clear pairs rightly, so it doesn't predict selectivities. Its 22 activation energies are 30 kJ/mol (51%) too low on average. No molecule tested an oxidation, fluoride's attack on Si, or any bond of Si or Ge but Si–O, and nothing tested HfO₂, ZrO₂, a low-k film or any III–V compound but AlN. For Si–O bonds, ωB97M-V's barriers are 13 kJ/mol (19%) too high on average for four methylsiloxanes with H₃O⁺ and OH⁻, but 30 (30%) too low against six etch rates of silica. Water's own path also runs in such a bath, so a barrier above water's doesn't mean that this etchant slows the step. In our own tests, three new searches in place of the one, with an earlier and less thorough way of following them up, moved 102 barriers by 4 kJ/mol (6%) on average, 13 of them by over 10, and by at most 26. Converging and vibrating the structures again in a triple-zeta basis on every atom moved 21 smaller cases' barriers by 1.2 kJ/mol (1.4%) on average, and by at most 4. The forces leave out the grid's response. Adding it, on a finer grid, moved 34 structures' free energies by 0.3 kJ/mol on average (0.4% of a typical barrier), and by at most 3.", "separate_reactants": {"about": "The zero of every level is the cluster alone at 1 mol/L, and the etchant together with its waters at 1 mol/L, each in the continuum. The etchant's waters are arranged as in a further search, for forms with fewer hydrogen bonds, whose softer vibrations lower the free energy. ", "cluster": {"centre": "Si2", "centre's_charge": 1.96, "centre's_neighbours": [{"atoms": "Si2–O6", "group": "O(Si), which leaves", "length_ang": 1.619, "bond_order": 0.73, "charge": -1.02, "hydrogen_bonds_accepted": 0}, {"atoms": "Si2–O1", "group": "OH", "length_ang": 1.633, "bond_order": 0.76, "charge": -0.91, "hydrogen_bonds_accepted": 0, "angle_from_the_leaving_atom": 105}, {"atoms": "Si2–O3", "group": "OH", "length_ang": 1.636, "bond_order": 0.75, "charge": -0.91, "hydrogen_bonds_accepted": 0, "angle_from_the_leaving_atom": 112}, {"atoms": "Si2–O4", "group": "O(Si)", "length_ang": 1.619, "bond_order": 0.72, "charge": -1.02, "hydrogen_bonds_accepted": 0, "angle_from_the_leaving_atom": 111}], "highest_filled_eV": -11.099, "lowest_empty_eV": 0.637, "imaginary_modes_counted_as_real_per_cm": ["16i"]}, "etchant_with_its_waters": {"molecules": "NH₄⁺ + 4 H₂O", "highest_filled_eV": -11.827, "imaginary_modes_counted_as_real_per_cm": ["42i", "26i", "24i"]}}, "mechanism": "associative: the centre takes a new group, and the bond breaks afterwards", "lowest_path_found": [{"point": "the reactants' complex", "molecules": "Si₃H₈O₄ + NH₄⁺ + 4 H₂O", "free_energy_at_25_C_kJ_per_mol": {"ωB97M-V": 27.7, "PBE0-D3(BJ)": 18.5, "r²SCAN-D4": 13.8, "LC-ωPBE-D3(BJ)": 29.3, "ωB97M-V in C-PCM": 29.4}, "energy_without_thermal_terms_by_ωB97M-V_kJ_per_mol": -67.1, "centre": "Si2", "centre's_charge": 1.94, "centre's_neighbours": [{"atoms": "Si2–O6", "group": "O(Si), which leaves", "length_ang": 1.618, "bond_order": 0.74, "charge": -1.01, "hydrogen_bonds_accepted": 0}, {"atoms": "Si2–O1", "group": "OH", "length_ang": 1.638, "bond_order": 0.74, "charge": -0.91, "hydrogen_bonds_accepted": 1, "angle_from_the_leaving_atom": 107}, {"atoms": "Si2–O3", "group": "OH", "length_ang": 1.639, "bond_order": 0.74, "charge": -0.91, "hydrogen_bonds_accepted": 1, "angle_from_the_leaving_atom": 111}, {"atoms": "Si2–O4", "group": "O(Si)", "length_ang": 1.617, "bond_order": 0.74, "charge": -1.01, "hydrogen_bonds_accepted": 0, "angle_from_the_leaving_atom": 110}]}, {"point": "saddle 1", "what": "Between the two ends of its descents, Si2–O12 forms.", "unstable_mode_per_cm": "115i", "that_mode_mostly_changes": ["Si2–O12"], "free_energy_at_25_C_kJ_per_mol": {"ωB97M-V": 73.1, "PBE0-D3(BJ)": 72.9, "r²SCAN-D4": 64.3, "LC-ωPBE-D3(BJ)": 77.7, "ωB97M-V in C-PCM": 73.8}, "energy_without_thermal_terms_by_ωB97M-V_kJ_per_mol": -26.1, "note": "By ωB97M-V, with the thermal terms, it lies under a neighbouring minimum, and so is no barrier from that side.", "centre": "Si2", "centre's_charge": 1.9, "centre's_neighbours": [{"atoms": "Si2–O6", "group": "O(Si), which leaves", "length_ang": 1.688, "bond_order": 0.63, "charge": -1.01, "hydrogen_bonds_accepted": 1}, {"atoms": "Si2–O1", "group": "OH", "length_ang": 1.659, "bond_order": 0.71, "charge": -0.87, "hydrogen_bonds_accepted": 1, "angle_from_the_leaving_atom": 100}, {"atoms": "Si2–O3", "group": "OH", "length_ang": 1.645, "bond_order": 0.75, "charge": -0.9, "hydrogen_bonds_accepted": 0, "angle_from_the_leaving_atom": 101}, {"atoms": "Si2–O4", "group": "O(Si)", "length_ang": 1.629, "bond_order": 0.71, "charge": -1.01, "hydrogen_bonds_accepted": 0, "angle_from_the_leaving_atom": 99}, {"atoms": "Si2–O12", "group": "OH₂", "length_ang": 2.288, "bond_order": 0.2, "charge": -0.73, "hydrogen_bonds_accepted": 0, "angle_from_the_leaving_atom": 179}]}, {"point": "intermediate 1", "what": "an adduct", "molecules": "Si₃H₁₀O₅ + NH₄⁺ + 3 H₂O", "free_energy_at_25_C_kJ_per_mol": {"ωB97M-V": 73.6, "PBE0-D3(BJ)": 71.1, "r²SCAN-D4": 62.1, "LC-ωPBE-D3(BJ)": 75.9, "ωB97M-V in C-PCM": 76.1}, "energy_without_thermal_terms_by_ωB97M-V_kJ_per_mol": -29.9, "centre": "Si2", "centre's_charge": 1.88, "centre's_neighbours": [{"atoms": "Si2–O6", "group": "O(Si), which leaves", "length_ang": 1.724, "bond_order": 0.59, "charge": -1.01, "hydrogen_bonds_accepted": 1}, {"atoms": "Si2–O1", "group": "OH", "length_ang": 1.673, "bond_order": 0.69, "charge": -0.88, "hydrogen_bonds_accepted": 1, "angle_from_the_leaving_atom": 95}, {"atoms": "Si2–O3", "group": "OH", "length_ang": 1.658, "bond_order": 0.73, "charge": -0.9, "hydrogen_bonds_accepted": 0, "angle_from_the_leaving_atom": 97}, {"atoms": "Si2–O4", "group": "O(Si)", "length_ang": 1.645, "bond_order": 0.69, "charge": -1.01, "hydrogen_bonds_accepted": 0, "angle_from_the_leaving_atom": 95}, {"atoms": "Si2–O12", "group": "OH₂", "length_ang": 2.005, "bond_order": 0.33, "charge": -0.7, "hydrogen_bonds_accepted": 0, "angle_from_the_leaving_atom": 178}]}, {"point": "saddle 2", "what": "Between the two ends of its descents, H21 moves from O8 to O12.", "unstable_mode_per_cm": "457i", "that_mode_mostly_changes": ["O12–H21", "O8–H21"], "free_energy_at_25_C_kJ_per_mol": {"ωB97M-V": 101.2, "PBE0-D3(BJ)": 94.5, "r²SCAN-D4": 81.1, "LC-ωPBE-D3(BJ)": 98.6, "ωB97M-V in C-PCM": 111.2}, "energy_without_thermal_terms_by_ωB97M-V_kJ_per_mol": 0.9, "centre": "Si2", "centre's_charge": 1.86, "centre's_neighbours": [{"atoms": "Si2–O6", "group": "O(Si), which leaves", "length_ang": 1.749, "bond_order": 0.55, "charge": -1.01, "hydrogen_bonds_accepted": 1}, {"atoms": "Si2–O1", "group": "OH", "length_ang": 1.685, "bond_order": 0.68, "charge": -0.89, "hydrogen_bonds_accepted": 1, "angle_from_the_leaving_atom": 90}, {"atoms": "Si2–O3", "group": "OH", "length_ang": 1.671, "bond_order": 0.72, "charge": -0.89, "hydrogen_bonds_accepted": 0, "angle_from_the_leaving_atom": 92}, {"atoms": "Si2–O4", "group": "O(Si)", "length_ang": 1.76, "bond_order": 0.55, "charge": -1.01, "hydrogen_bonds_accepted": 1, "angle_from_the_leaving_atom": 175}, {"atoms": "Si2–O8", "group": "OH₂", "length_ang": 1.746, "bond_order": 0.55, "charge": -0.75, "hydrogen_bonds_accepted": 0, "angle_from_the_leaving_atom": 88}], "other_changing_bonds": [{"atoms": "O8–H21", "length_ang": 1.195, "bond_order": 0.42}, {"atoms": "O12–H21", "length_ang": 1.216, "bond_order": 0.41}]}, {"point": "intermediate 2", "what": "an adduct", "molecules": "Si₃H₉O₅⁻ + NH₄⁺ + H₃O⁺ + 2 H₂O", "free_energy_at_25_C_kJ_per_mol": {"ωB97M-V": 99.6, "PBE0-D3(BJ)": 92.8, "r²SCAN-D4": 82.2, "LC-ωPBE-D3(BJ)": 100.8, "ωB97M-V in C-PCM": 112.1}, "energy_without_thermal_terms_by_ωB97M-V_kJ_per_mol": -11.0, "centre": "Si2", "centre's_charge": 1.85, "centre's_neighbours": [{"atoms": "Si2–O6", "group": "O(Si), which leaves", "length_ang": 1.816, "bond_order": 0.48, "charge": -0.98, "hydrogen_bonds_accepted": 1}, {"atoms": "Si2–O1", "group": "OH", "length_ang": 1.699, "bond_order": 0.65, "charge": -0.88, "hydrogen_bonds_accepted": 1, "angle_from_the_leaving_atom": 88}, {"atoms": "Si2–O3", "group": "OH", "length_ang": 1.695, "bond_order": 0.65, "charge": -0.88, "hydrogen_bonds_accepted": 1, "angle_from_the_leaving_atom": 89}, {"atoms": "Si2–O4", "group": "O(Si)", "length_ang": 1.747, "bond_order": 0.57, "charge": -1.04, "hydrogen_bonds_accepted": 0, "angle_from_the_leaving_atom": 179}, {"atoms": "Si2–O11", "group": "OH", "length_ang": 1.678, "bond_order": 0.7, "charge": -0.9, "hydrogen_bonds_accepted": 0, "angle_from_the_leaving_atom": 88}]}, {"point": "saddle 3", "what": "Between the two ends of its descents, H24 moves from O12 to O6.", "unstable_mode_per_cm": "554i", "that_mode_mostly_changes": ["O6–H24", "O12–H24"], "free_energy_at_25_C_kJ_per_mol": {"ωB97M-V": 90.3, "PBE0-D3(BJ)": 83.4, "r²SCAN-D4": 72.7, "LC-ωPBE-D3(BJ)": 90.9, "ωB97M-V in C-PCM": 97.2}, "energy_without_thermal_terms_by_ωB97M-V_kJ_per_mol": -9.5, "note": "By ωB97M-V, with the thermal terms, it lies under a neighbouring minimum, and so is no barrier from that side.", "centre": "Si2", "centre's_charge": 1.86, "centre's_neighbours": [{"atoms": "Si2–O6", "group": "O(Si), which leaves", "length_ang": 1.878, "bond_order": 0.42, "charge": -0.91, "hydrogen_bonds_accepted": 1}, {"atoms": "Si2–O1", "group": "OH", "length_ang": 1.69, "bond_order": 0.67, "charge": -0.88, "hydrogen_bonds_accepted": 1, "angle_from_the_leaving_atom": 87}, {"atoms": "Si2–O3", "group": "OH", "length_ang": 1.685, "bond_order": 0.67, "charge": -0.88, "hydrogen_bonds_accepted": 1, "angle_from_the_leaving_atom": 88}, {"atoms": "Si2–O4", "group": "O(Si)", "length_ang": 1.727, "bond_order": 0.59, "charge": -1.04, "hydrogen_bonds_accepted": 0, "angle_from_the_leaving_atom": 179}, {"atoms": "Si2–O11", "group": "OH", "length_ang": 1.67, "bond_order": 0.7, "charge": -0.9, "hydrogen_bonds_accepted": 0, "angle_from_the_leaving_atom": 85}], "other_changing_bonds": [{"atoms": "O6–H24", "length_ang": 1.22, "bond_order": 0.4}, {"atoms": "O12–H24", "length_ang": 1.199, "bond_order": 0.43}]}, {"point": "intermediate 3", "what": "an adduct", "molecules": "Si₃H₁₀O₅ + NH₄⁺ + 3 H₂O", "free_energy_at_25_C_kJ_per_mol": {"ωB97M-V": 83.6, "PBE0-D3(BJ)": 81.7, "r²SCAN-D4": 72.3, "LC-ωPBE-D3(BJ)": 87.5, "ωB97M-V in C-PCM": 85.2}, "energy_without_thermal_terms_by_ωB97M-V_kJ_per_mol": -16.9, "centre": "Si2", "centre's_charge": 1.87, "centre's_neighbours": [{"atoms": "Si2–O6", "group": "OH(Si), which leaves", "length_ang": 2.012, "bond_order": 0.32, "charge": -0.84, "hydrogen_bonds_accepted": 0}, {"atoms": "Si2–O1", "group": "OH", "length_ang": 1.679, "bond_order": 0.68, "charge": -0.88, "hydrogen_bonds_accepted": 1, "angle_from_the_leaving_atom": 84}, {"atoms": "Si2–O3", "group": "OH", "length_ang": 1.661, "bond_order": 0.71, "charge": -0.89, "hydrogen_bonds_accepted": 1, "angle_from_the_leaving_atom": 88}, {"atoms": "Si2–O4", "group": "O(Si)", "length_ang": 1.701, "bond_order": 0.62, "charge": -1.03, "hydrogen_bonds_accepted": 0, "angle_from_the_leaving_atom": 177}, {"atoms": "Si2–O11", "group": "OH", "length_ang": 1.663, "bond_order": 0.71, "charge": -0.89, "hydrogen_bonds_accepted": 0, "angle_from_the_leaving_atom": 81}], "imaginary_modes_counted_as_real_per_cm": ["16i"]}, {"point": "saddle 4", "what": "Between the two ends of its descents, Si2–O6 breaks.", "unstable_mode_per_cm": "89i", "that_mode_mostly_changes": ["Si2–O6"], "free_energy_at_25_C_kJ_per_mol": {"ωB97M-V": 86.5, "PBE0-D3(BJ)": 85.9, "r²SCAN-D4": 76.5, "LC-ωPBE-D3(BJ)": 92.2, "ωB97M-V in C-PCM": 88.0}, "energy_without_thermal_terms_by_ωB97M-V_kJ_per_mol": -15.9, "centre": "Si2", "centre's_charge": 1.89, "centre's_neighbours": [{"atoms": "Si2–O6", "group": "OH(Si), which leaves", "length_ang": 2.185, "bond_order": 0.24, "charge": -0.86, "hydrogen_bonds_accepted": 0}, {"atoms": "Si2–O1", "group": "OH", "length_ang": 1.669, "bond_order": 0.69, "charge": -0.88, "hydrogen_bonds_accepted": 1, "angle_from_the_leaving_atom": 81}, {"atoms": "Si2–O3", "group": "OH", "length_ang": 1.649, "bond_order": 0.73, "charge": -0.89, "hydrogen_bonds_accepted": 1, "angle_from_the_leaving_atom": 85}, {"atoms": "Si2–O4", "group": "O(Si)", "length_ang": 1.679, "bond_order": 0.65, "charge": -1.03, "hydrogen_bonds_accepted": 0, "angle_from_the_leaving_atom": 177}, {"atoms": "Si2–O11", "group": "OH", "length_ang": 1.654, "bond_order": 0.72, "charge": -0.89, "hydrogen_bonds_accepted": 0, "angle_from_the_leaving_atom": 78}]}, {"point": "the products' complex", "molecules": "Si₂H₆O₄ + SiH₄O + NH₄⁺ + 3 H₂O", "free_energy_at_25_C_kJ_per_mol": {"ωB97M-V": 43.8, "PBE0-D3(BJ)": 33.4, "r²SCAN-D4": 30.9, "LC-ωPBE-D3(BJ)": 44.8, "ωB97M-V in C-PCM": 49.3}, "energy_without_thermal_terms_by_ωB97M-V_kJ_per_mol": -51.1, "centre": "Si2", "centre's_charge": 1.95, "centre's_neighbours": [{"atoms": "Si2–O6", "group": "OH(Si), which leaves", "length_ang": 3.758, "bond_order": 0, "charge": -0.88, "hydrogen_bonds_accepted": 2}, {"atoms": "Si2–O1", "group": "OH", "length_ang": 1.637, "bond_order": 0.75, "charge": -0.91, "hydrogen_bonds_accepted": 0}, {"atoms": "Si2–O3", "group": "OH", "length_ang": 1.62, "bond_order": 0.79, "charge": -0.94, "hydrogen_bonds_accepted": 0}, {"atoms": "Si2–O4", "group": "O(Si)", "length_ang": 1.622, "bond_order": 0.72, "charge": -1.02, "hydrogen_bonds_accepted": 0}, {"atoms": "Si2–O12", "group": "OH", "length_ang": 1.645, "bond_order": 0.71, "charge": -0.89, "hydrogen_bonds_accepted": 1}]}], "barrier": {"at_25_C_kJ_per_mol": {"ωB97M-V": 101.2, "PBE0-D3(BJ)": 94.5, "r²SCAN-D4": 82.2, "LC-ωPBE-D3(BJ)": 100.8, "ωB97M-V in C-PCM": 112.1}, "range_over_the_methods_kJ_per_mol": 29.9, "that_range_as_percent_of_ωB97M-V's_barrier": 30, "by_ωB97M-V_it_runs": "from the separate reactants to saddle 2", "its_parts_by_ωB97M-V_kJ_per_mol": {"energy_in_a_vacuum": 34.6, "the_continuum": -33.7, "zero_point_energy": 21.6, "thermal_enthalpy": -17.4, "minus_T_times_entropy": 96.1}, "the_same_rise_by_the_structures'_B3LYP-D4_kJ_per_mol": 108.8}, "rates": [{"celsius": 25, "barrier_by_ωB97M-V_kJ_per_mol": 101.2, "log10_of_the_rate_per_second_with_1_mol_per_L_of_etchant": {"ωB97M-V": -4.9, "PBE0-D3(BJ)": -3.8, "r²SCAN-D4": -1.6, "LC-ωPBE-D3(BJ)": -4.9, "ωB97M-V in C-PCM": -6.8}, "log10_of_the_dilute_rate_constant_from_the_separate_reactants_by_ωB97M-V_L_per_mol_s": -4.9}, {"celsius": 80, "barrier_by_ωB97M-V_kJ_per_mol": 117.4, "log10_of_the_rate_per_second_with_1_mol_per_L_of_etchant": {"ωB97M-V": -4.5, "PBE0-D3(BJ)": -3.5, "r²SCAN-D4": -1.7, "LC-ωPBE-D3(BJ)": -4.4, "ωB97M-V in C-PCM": -6.1}}], "another_path": {"mechanism": "associative: the centre takes a new group, and the bond breaks afterwards", "points": ["the reactants' complex", {"point": "saddle 5", "what": "Between the two ends of its descents, Si2–O8 forms, H22 moves from O8 to O11 and H29 moves from O11 to O12.", "unstable_mode_per_cm": "548i", "that_mode_mostly_changes": ["O11–H29", "O12–H29"], "free_energy_at_25_C_kJ_per_mol": {"ωB97M-V": 103.6, "PBE0-D3(BJ)": 92.7, "r²SCAN-D4": 79.1, "LC-ωPBE-D3(BJ)": 100.9, "ωB97M-V in C-PCM": 114.8}, "energy_without_thermal_terms_by_ωB97M-V_kJ_per_mol": 3.3, "centre": "Si2", "centre's_charge": 1.86, "centre's_neighbours": [{"atoms": "Si2–O6", "group": "O(Si), which leaves", "length_ang": 1.756, "bond_order": 0.56, "charge": -1.04, "hydrogen_bonds_accepted": 0}, {"atoms": "Si2–O1", "group": "OH", "length_ang": 1.701, "bond_order": 0.65, "charge": -0.85, "hydrogen_bonds_accepted": 1, "angle_from_the_leaving_atom": 90}, {"atoms": "Si2–O3", "group": "OH", "length_ang": 1.696, "bond_order": 0.67, "charge": -0.88, "hydrogen_bonds_accepted": 1, "angle_from_the_leaving_atom": 91}, {"atoms": "Si2–O4", "group": "O(Si)", "length_ang": 1.672, "bond_order": 0.65, "charge": -1.01, "hydrogen_bonds_accepted": 0, "angle_from_the_leaving_atom": 92}, {"atoms": "Si2–O8", "group": "OH", "length_ang": 1.798, "bond_order": 0.51, "charge": -0.84, "hydrogen_bonds_accepted": 2, "angle_from_the_leaving_atom": 175}], "other_changing_bonds": [{"atoms": "O8–H22", "length_ang": 1.574, "bond_order": 0.17}, {"atoms": "O11–H22", "length_ang": 1.02, "bond_order": 0.67}, {"atoms": "O11–H29", "length_ang": 1.225, "bond_order": 0.4}, {"atoms": "O12–H29", "length_ang": 1.193, "bond_order": 0.43}]}, "intermediate 2", "saddle 3", "intermediate 3", "saddle 4", "the products' complex"], "barrier_at_25_C_kJ_per_mol": {"ωB97M-V": 103.6, "PBE0-D3(BJ)": 92.8, "r²SCAN-D4": 82.2, "LC-ωPBE-D3(BJ)": 100.9, "ωB97M-V in C-PCM": 114.8}}, "net_reaction": {"about": "That bond's reaction with the neutral reagent, between separate molecules in the continuum with no explicit water, each at 1 mol/L but for water, which is pure. Against eight measured equilibria, ωB97M-V's net reactions are 28 kJ/mol (109%) too favourable for the four in which HF replaces a borate's OH, and 6 (47%) off on average for the rest.", "smiles": "O + O[Si](O)(O[SiH3])O[SiH3] >> O[SiH3] + O[Si](O)(O)O[SiH3]", "free_energy_at_25_C_kJ_per_mol": {"ωB97M-V": 6.2, "PBE0-D3(BJ)": 7.0, "r²SCAN-D4": 5.2, "LC-ωPBE-D3(BJ)": 8.9, "CCSD(T)": 8.4, "ωB97M-V in C-PCM": 6.6}, "energy_without_thermal_terms_by_ωB97M-V_kJ_per_mol": 19.2}, "other_saddles_or_held_points": {"about": "These are the structures' own B3LYP-D4 energies, with no thermal terms, above the reactants' complex. None is on the paths above.", "list": [{"between": ["the products' complex", "intermediate 1"], "is_a_saddle": true, "energy_kJ_per_mol": 108.4, "changing_bonds_ang": ["O–H 2.01", "O–H 1.11", "O–H 1.33"]}]}, "starts_in_the_search": 10817, "series": ["Si–OSiH₃, with OH or OSiH₃ on the centre, in which what changes is the number of OSiH₃ groups on the centre", "Si(OSiH₃)–OSiH₃, with OH or F on the centre, in which what changes is the number of F groups on the centre", "Si(OSiH₃)(OH)₂–OSiH₃ with each etchant"], "structures_ang": {"the separate cluster": ["O -2.441 0.734 0.450", "Si -0.810 0.674 0.385", "O -0.113 2.071 0.872", "O -0.294 0.429 -1.129", "Si 0.935 0.482 -2.228", "O -0.396 -0.566 1.340", "Si 0.429 -1.984 1.510", "H -2.897 1.464 0.005", "H -0.295 2.407 1.763", "H 0.892 1.777 -2.947", "H 2.237 0.339 -1.533", "H 0.745 -0.633 -3.183", "H 1.373 -1.848 2.644", "H 1.174 -2.278 0.263", "H -0.540 -3.069 1.789"], "the reactants' complex": ["O -1.477 -0.078 -0.231", "Si -0.386 -0.817 -1.204", "O 1.148 -0.567 -0.684", "O -0.616 -2.418 -1.221", "Si -0.310 -3.896 -0.557", "O -0.603 -0.213 -2.689", "Si -0.845 1.095 -3.664", "O -1.429 -1.063 2.248", "N 0.765 1.785 2.652", "O 1.314 -0.926 2.051", "O 1.827 2.013 -0.784", "O -0.654 2.506 0.308", "H -1.544 -0.432 0.703", "H 1.483 0.375 -0.737", "H 1.132 -4.014 -0.236", "H -1.110 -4.057 0.680", "H -0.696 -4.927 -1.546", "H 0.403 1.891 -3.743", "H -1.213 0.596 -5.007", "H -1.936 1.936 -3.115", "H -0.452 -1.156 2.326", "H -1.776 -1.967 2.277", "H 0.199 2.121 1.840", "H 1.602 2.369 2.751", "H 0.209 1.852 3.511", "H 1.045 0.791 2.494", "H 1.416 -0.909 1.071", "H 2.033 -1.475 2.397", "H 1.925 2.313 -1.701", "H 0.966 2.382 -0.480", "H -1.121 1.669 0.082", "H -1.299 3.222 0.208"], "saddle 1": ["O -0.225 -1.141 1.119", "Si 0.854 -0.357 0.132", "O 0.354 1.076 -0.503", "O 2.432 -0.534 0.495", "Si 3.741 0.177 1.199", "O 0.776 -1.354 -1.227", "Si 1.922 -2.277 -1.985", "O -1.683 -1.136 -2.526", "N -2.927 0.941 -1.114", "O -1.275 2.600 2.156", "O -2.567 0.246 1.599", "O 0.921 1.021 1.958", "H -0.508 -2.002 0.771", "H 0.193 1.050 -1.459", "H 3.682 0.038 2.673", "H 4.937 -0.534 0.690", "H 3.825 1.609 0.829", "H 3.043 -1.436 -2.469", "H 1.253 -2.919 -3.140", "H 2.447 -3.321 -1.072", "H -1.498 -0.911 -3.450", "H -0.799 -1.252 -2.111", "H -2.470 0.185 -1.682", "H -2.434 1.828 -1.266", "H -2.882 0.690 -0.100", "H -3.905 1.050 -1.402", "H -1.396 3.192 1.397", "H -1.882 1.841 1.990", "H -3.210 -0.224 2.152", "H -1.769 -0.331 1.543", "H 0.157 1.655 2.009", "H 0.894 0.530 2.794"], "intermediate 1": ["O -0.524 -1.098 0.986", "Si 0.765 -0.383 0.194", "O 0.558 1.096 -0.525", "O 2.272 -0.926 0.574", "Si 3.706 -0.519 1.264", "O 0.617 -1.323 -1.243", "Si 1.683 -2.363 -1.950", "O -1.709 -0.770 -2.607", "N -2.660 1.463 -1.210", "O -0.949 2.601 2.039", "O -2.662 0.564 1.470", "O 0.897 0.753 1.841", "H -0.887 -1.854 0.498", "H 0.448 1.042 -1.485", "H 3.613 -0.594 2.743", "H 4.719 -1.489 0.787", "H 4.107 0.852 0.866", "H 2.954 -1.686 -2.307", "H 1.039 -2.854 -3.193", "H 1.980 -3.522 -1.073", "H -1.469 -0.584 -3.527", "H -0.859 -1.007 -2.164", "H -1.983 2.232 -1.263", "H -3.563 1.786 -1.573", "H -2.764 1.163 -0.216", "H -2.314 0.653 -1.782", "H -1.014 2.981 2.928", "H -1.716 1.985 1.955", "H -3.396 0.173 1.966", "H -1.960 -0.128 1.404", "H 0.221 1.501 1.930", "H 0.852 0.255 2.673"], "saddle 2": ["O -1.597 0.794 0.203", "Si 0.054 0.688 0.525", "O 0.925 1.850 1.353", "O -0.242 -0.173 2.032", "Si 0.145 0.153 3.594", "O 0.413 1.420 -1.022", "Si -0.516 1.797 -2.320", "O 0.842 -0.757 -0.055", "N -2.322 -1.795 -0.982", "O -1.477 -2.592 1.549", "O 3.062 1.599 -1.708", "O 2.466 -0.945 -1.825", "H -2.152 0.537 0.954", "H 1.271 2.557 0.789", "H -0.437 1.438 4.059", "H 1.612 0.183 3.817", "H -0.429 -0.942 4.418", "H -1.463 2.904 -2.031", "H -1.286 0.626 -2.812", "H 0.402 2.240 -3.401", "H 1.614 -0.862 -0.962", "H 0.960 -1.465 0.598", "H -3.282 -2.041 -1.246", "H -2.069 -2.229 -0.058", "H -2.235 -0.770 -0.870", "H -1.677 -2.116 -1.712", "H -1.067 -1.732 1.813", "H 2.835 -0.006 -1.882", "H 2.140 1.714 -1.369", "H 3.642 1.810 -0.960", "H 2.051 -1.137 -2.683", "H -2.185 -2.745 2.194"], "intermediate 2": ["O 0.731 -1.614 1.024", "Si -0.672 -1.412 0.088", "O -1.270 0.160 -0.122", "O -1.686 -1.634 1.492", "Si -2.861 -0.785 2.232", "O 0.396 -1.173 -1.362", "Si 0.607 -2.169 -2.661", "O 0.626 3.071 -1.440", "N 0.039 2.227 1.293", "O 2.387 0.500 1.253", "O -1.344 -2.727 -0.708", "O 1.945 0.811 -1.258", "H 0.495 -1.826 1.940", "H -1.020 0.558 -0.969", "H -2.368 0.515 2.764", "H -3.363 -1.586 3.380", "H -4.013 -0.504 1.333", "H -0.604 -2.259 -3.513", "H 1.693 -1.557 -3.472", "H 1.037 -3.532 -2.267", "H 1.150 3.812 -1.788", "H -0.170 3.037 -1.996", "H -0.396 2.737 2.067", "H 1.281 0.004 -1.341", "H 0.930 1.795 1.593", "H -0.586 1.470 0.941", "H 1.870 -0.350 1.256", "H 3.267 0.298 1.605", "H 0.232 2.857 0.497", "H -2.024 -3.178 -0.189", "H 2.258 0.781 -0.288", "H 1.432 1.673 -1.382"], "saddle 3": ["O 0.712 -1.612 1.024", "Si -0.694 -1.405 0.110", "O -1.271 0.161 -0.115", "O -1.723 -1.659 1.474", "Si -2.866 -0.806 2.262", "O 0.432 -1.145 -1.370", "Si 0.629 -2.169 -2.672", "O 0.600 3.098 -1.451", "N 0.071 2.254 1.269", "O 2.375 0.522 1.311", "O -1.310 -2.691 -0.760", "O 1.926 0.755 -1.288", "H 0.493 -1.843 1.939", "H -1.024 0.572 -0.957", "H -2.329 0.465 2.819", "H -3.364 -1.631 3.393", "H -4.023 -0.472 1.388", "H -0.585 -2.234 -3.514", "H 1.727 -1.568 -3.471", "H 1.039 -3.526 -2.246", "H 1.132 3.845 -1.770", "H -0.200 3.103 -2.003", "H -0.320 2.811 2.033", "H 1.171 -0.175 -1.337", "H 0.958 1.802 1.556", "H -0.589 1.507 0.972", "H 1.869 -0.330 1.296", "H 3.229 0.335 1.728", "H 0.256 2.843 0.437", "H -2.003 -3.181 -0.295", "H 2.254 0.766 -0.343", "H 1.427 1.608 -1.416"], "intermediate 3": ["O 0.420 -1.075 1.665", "Si -0.812 -1.017 0.526", "O -0.931 0.372 -0.376", "O -2.039 -0.603 1.630", "Si -3.174 0.560 1.796", "O 0.629 -1.616 -0.743", "Si 0.614 -3.004 -1.693", "O 0.463 1.091 -2.650", "N 0.288 2.697 0.698", "O 2.327 0.919 1.471", "O -1.498 -2.434 -0.010", "O 2.532 0.048 -1.122", "H 0.077 -0.920 2.558", "H -0.442 0.467 -1.225", "H -3.983 0.248 3.000", "H -4.079 0.618 0.618", "H -2.558 1.902 1.976", "H -0.515 -2.983 -2.645", "H 1.890 -2.952 -2.447", "H 0.590 -4.218 -0.852", "H 0.385 0.582 -3.473", "H 0.239 2.003 -2.895", "H 1.137 2.235 1.090", "H 1.432 -0.982 -0.863", "H 0.556 3.357 -0.040", "H -0.314 1.944 0.299", "H 1.735 0.150 1.654", "H 3.010 0.912 2.158", "H -0.217 3.199 1.436", "H -2.359 -2.634 0.384", "H 2.608 0.486 -0.243", "H 1.988 0.645 -1.679"], "saddle 4": ["O 0.390 -1.057 1.712", "Si -0.863 -1.009 0.610", "O -0.922 0.321 -0.364", "O -2.100 -0.585 1.664", "Si -3.223 0.588 1.866", "O 0.737 -1.677 -0.720", "Si 0.610 -2.929 -1.820", "O 0.509 0.964 -2.622", "N 0.273 2.713 0.630", "O 2.284 0.960 1.499", "O -1.458 -2.448 0.053", "O 2.647 0.058 -1.082", "H 0.074 -0.933 2.621", "H -0.401 0.378 -1.198", "H -4.000 0.274 3.089", "H -4.152 0.649 0.708", "H -2.584 1.919 2.030", "H -0.557 -2.740 -2.710", "H 1.851 -2.884 -2.634", "H 0.531 -4.231 -1.126", "H 0.442 0.432 -3.430", "H 0.285 1.868 -2.896", "H 1.111 2.252 1.050", "H 1.527 -1.051 -0.822", "H 0.561 3.342 -0.127", "H -0.333 1.955 0.251", "H 1.693 0.192 1.683", "H 2.930 0.992 2.220", "H -0.235 3.247 1.342", "H -2.347 -2.663 0.373", "H 2.660 0.501 -0.203", "H 2.062 0.604 -1.649"], "the products' complex": ["O -1.356 -0.935 3.376", "Si -0.407 -0.553 2.098", "O 0.349 0.795 2.584", "O 0.632 -1.748 1.748", "Si 1.056 -3.116 0.938", "O -0.075 -0.439 -1.644", "Si -0.636 -1.339 -2.923", "O -2.648 1.978 0.480", "N -0.235 2.436 -1.051", "O 2.570 0.063 -0.981", "O 1.904 1.996 0.767", "O -1.283 -0.334 0.723", "H -0.554 -0.477 -0.770", "H 0.957 1.259 1.949", "H -0.046 -3.537 0.041", "H 2.273 -2.840 0.140", "H 1.339 -4.185 1.924", "H -0.522 -2.791 -2.642", "H 0.213 -0.978 -4.079", "H -2.056 -1.010 -3.205", "H -3.515 1.956 0.045", "H -2.791 2.459 1.311", "H -1.137 2.448 -0.537", "H -0.194 3.213 -1.718", "H -0.159 1.530 -1.546", "H 0.554 2.494 -0.374", "H 2.959 -0.749 -0.623", "H 2.287 1.288 0.181", "H 2.642 2.558 1.046", "H -1.913 -1.725 3.323", "H -1.862 0.470 0.666", "H 1.654 -0.187 -1.247"], "saddle 5": ["O -1.400 0.100 -0.613", "Si 0.132 0.789 -0.343", "O 0.517 1.666 1.056", "O 1.344 0.534 -1.466", "Si 2.598 -0.459 -1.809", "O -0.382 2.256 -1.159", "Si 0.201 2.993 -2.493", "O 0.515 -0.714 0.568", "N -0.518 0.963 3.543", "O -1.356 -1.500 2.446", "O 0.131 -3.120 -0.272", "O -2.056 -2.373 -0.947", "H -1.960 0.693 -1.136", "H 0.430 2.621 0.914", "H 2.122 -1.809 -2.207", "H 3.351 0.136 -2.939", "H 3.507 -0.602 -0.643", "H 0.102 2.146 -3.712", "H 1.617 3.423 -2.343", "H -0.616 4.214 -2.726", "H 1.288 -0.623 1.144", "H 0.425 -2.196 0.047", "H -0.075 1.312 2.657", "H -1.234 1.622 3.864", "H 0.192 0.853 4.275", "H -0.951 0.036 3.324", "H -2.243 -1.487 2.057", "H -0.748 -1.264 1.703", "H -1.004 -2.847 -0.642", "H 0.679 -3.344 -1.043", "H -2.729 -2.639 -0.297", "H -1.879 -1.379 -0.807"]}, "run_times": ["search by a learned potential (OrbMol-v2) plus a model of solvation (32 atoms): 599 s on 32 vCPUs (AMD EPYC).", "convergence of saddles, with the descents to their ends, by B3LYP-D4 in C-PCM water, in PySCF, 6 runs (32 atoms): 354 to 1,186 s each on 16 vCPUs (AMD EPYC, Intel Xeon).", "relaxation of the lowest candidates by B3LYP-D4 in C-PCM water, in PySCF, 6 runs (32 atoms): 91 to 798 s each on 16 vCPUs (AMD EPYC, Intel Xeon).", "vibrations by B3LYP-D4 in C-PCM water, in PySCF, 10 runs (32 atoms): 800 to 1,601 s each on 32 vCPUs (AMD EPYC, Intel Xeon).", "def2-TZVPD single points in PySCF, in four functionals in SMD water, and in ωB97M-V also in C-PCM and a vacuum, 11 runs (32 atoms): 515 to 809 s each on 8 vCPUs (AMD EPYC).", "search by a learned potential (OrbMol-v2) plus a model of solvation, 3 runs (12 to 17 atoms): 74 to 461 s each on 16 vCPUs (AMD EPYC, Intel Xeon).", "relaxation of the lowest candidates by B3LYP-D4 in C-PCM water, in PySCF, 5 runs (3 to 17 atoms): 17 to 315 s each on 4 vCPUs (AMD EPYC, Intel Xeon).", "vibrations by B3LYP-D4 in C-PCM water, in PySCF (15 atoms): 145 s on 16 vCPUs (AMD EPYC).", "vibrations by B3LYP-D4 in C-PCM water, in PySCF, 4 runs (3 to 17 atoms): 7 to 412 s each on 4 vCPUs (AMD EPYC).", "search by a learned potential (OrbMol-v2) plus a model of solvation, 2 runs (3 to 6 atoms): 10 to 18 s each on 4 vCPUs (AMD EPYC).", "def2-TZVPD single points in PySCF, in four functionals in SMD water, and in ωB97M-V also in C-PCM and a vacuum, 5 runs (3 to 17 atoms): 18 to 279 s each on 4 vCPUs (AMD EPYC)."]}